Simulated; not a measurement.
{"material": "a (111) superlattice of perovskite SrTiO₃ and BaTiO₃, with 2 and 2 planes of cations in turn, stress-free", "wanted": "its permittivity, soft modes and gap, as a capacitor's dielectric", "series": ["a (hkl) superlattice of perovskite SrTiO₃ and BaTiO₃, with 2 and 2 planes of cations in turn, stress-free: the layers' plane changes", "a (111) superlattice of perovskite SrTiO₃ and BaTiO₃, stress-free: the number of planes of each changes", "a (111) superlattice of perovskite SrTiO₃ and another oxide, with 2 and 2 planes of cations in turn, stress-free: that oxide changes"], "method": "Plane-wave PAW DFT in VASP 6.6.1 (a patched build, r10), at 0 K and without spin, in a neutral periodic cell, Sr₄Ba₄Ti₈O₂₄. It has a cutoff of 600 eV, mostly the GW potentials, a correction for Pulay stress, and 8 k-points, moved a quarter of a step off Γ. The learned potential PET-MAD searched for distortions from 34 shaken starts, and PBEsol relaxed its lowest minimum. Each functional relaxed the atoms and the lattice itself, and went on downhill wherever a vibration at Γ was unstable, alone or with a strain, whose stiffness was taken from the learned potential. So only distortions with this cell's period were tried. Force constants are by central differences: along all 117 directions in PBEsol, and along the soft and polar ones (21 in r²SCAN+rVV10 and 18 in the LDA) in the others, with PBEsol's between the rest. Optical permittivities and Born charges are by perturbation theory, which VASP doesn't have for meta-GGAs. So each permittivity that is labelled r²SCAN+rVV10 has that functional's structure and forces, but PBEsol's optical part and Born charges on that structure. For fields of 1 MV/cm, the atoms are relaxed at fixed strain under the field's forces on their zero-field Born charges, with the symmetry that the field leaves. Gaps are on a finer mesh through Γ. A hybrid's is for the r²SCAN+rVV10 structure, as PBEsol's gap there plus the hybrid's change from it on a coarse mesh. The dielectric-dependent hybrid is PBE0 with its share of exact exchange set to 1 over PBEsol's mean optical permittivity there.", "definitions": "Permittivities are relative and at fixed strain, for one domain with classical ions at 0 K, and have no part from moving walls, hopping defects or carriers. a, b and c are the conventional axes of the ideal perovskite structure, as this cell deforms them. Where it shears them, values along a, b and c are along the three perpendicular directions that lie nearest to them. A mean is a third of the trace. A numerical range is for every force constant being 0.1 eV/Å² stiffer or softer, and a permittivity is given as over a value where a direction that carries a dipole is too flat to resolve. The permittivity between two fields is the change in electric displacement over the change in field, each applied to the relaxed cell. An axis's soft mode is the lowest transverse vibration that gives at least a tenth of the ions' permittivity along it, or else the one that gives most. Where several give about a tenth, a slight change in the forces can change which that is. A negative frequency is an imaginary one. A polar distortion is one that allows a polarisation which the ions on their ideal sites wouldn't, and may be only a dopant's off-centring. Shifts are from the nearest ideal sites, less the anions' mean shift. Their polarisation has no part from the electrons, and includes that of the atoms that move around a dopant or vacancy, which isn't ferroelectricity. Space groups hold within 0.012 Å, and coordinations are Hoppe's effective ones. A cell's framework is the bonds of the cations on Ti's sites, up to 1.3 times each one's mean length. The cell counts as its phase while it keeps most of the ideal framework's bonds, gains few others, and keeps roughly its shape, so it may be tilted, distorted, or rebuilt around a dopant.", "known_errors": ["Against measurements, where the first method is judged by marks that were set beforehand. In these checks alone, a cell with any polar distortion counts as having a 1/ε of 0, since none of the measured crystals is ferroelectric.", "1/ε of titanates and KTaO₃ at room temperature, in r²SCAN+rVV10, PBEsol and the LDA: 5 values are off by a mean 46%, 61% and 32%, or with signs −43%, −61% and −12% (mark 20%). That misses. Scored again afterwards, with each polar cell's own permittivity: 5 values are off by a mean 36%, 42% and 32%, or with signs −33%, −41% and −12%.", "1/ε of rutile, titanates and BaZrO₃ under 50 K, in r²SCAN+rVV10, PBEsol and the LDA: 6 values are off by a mean 32%, 49% and 31%, or with signs −27%, −49% and −2.7% (mark 20%). That misses.", "1/ε between undoped oxides or their axes, in r²SCAN+rVV10, PBEsol and the LDA: 20 changes are off by 23%, 24% and 26% of their mean size (mark 50%); the sign is right in 20, 20 and 20 of 20 (mark 80%). That passes. Scored again afterwards, with each polar cell's own permittivity: 20 changes are off by 24%, 26% and 26% of their mean size; the sign is right in 20, 19 and 20 of 20.", "Whether a crystal, alloy or strained film is ferroelectric when cold, in r²SCAN+rVV10, PBEsol and the LDA: it's right in 17, 15 and 17 of 19 (mark 80%). That passes.", "SrTiO₃'s permittivity between ±1 MV/cm at room temperature, from a fit that is probably extrapolated, and which of two directions in rutile a field lowers more, in r²SCAN+rVV10, PBEsol and the LDA: 1 value is off by 39%, 54% and 17%, or with signs 39%, 54% and 17% (mark 30%); the sign is right in 1, 1 and 1 of 1 (mark 100%). That misses.", "Undoped oxides' soft modes at room temperature, in r²SCAN+rVV10, PBEsol and the LDA: 11 values are off by a mean 17%, 27% and 15%, or with signs −14%, −27% and −9% (mark 15%). That misses.", "Undoped oxides' lattice constants at room temperature, in r²SCAN+rVV10, PBEsol and the LDA: 12 values are off by a mean 0.2%, 0.3% and 1.2%, or with signs −0.2%, −0.3% and −1.2% (mark 0.5%). That passes.", "Undoped oxides' optical permittivity, which for the first method is PBEsol's on its structure, in r²SCAN+rVV10, PBEsol and the LDA: 7 values are off by a mean 15%, 16% and 15%, or with signs 15%, 16% and 15% (mark 10%). That misses.", "Undoped oxides' gaps, mostly optical ones, in HSE06, the dielectric-dependent hybrid, r²SCAN+rVV10, PBEsol and the LDA: 18 values are off by a mean 8%, 6%, 29%, 42% and 40%, or with signs −2.6%, 3.0%, −29%, −42% and −40% (mark 10%); 11 changes are off by 38%, 20%, 38%, 48% and 43% of their mean size (mark 50%); the sign is right in 10, 11, 10, 9 and 10 of 11 (mark 80%). That passes.", "No superlattice has a check against measurements.", "Undoped SrTiO₃ is slightly ferroelectric here in r²SCAN+rVV10 and PBEsol, but not in the LDA, so a change that undoes this can raise its permittivity. The real crystal isn't polar even when cold, because of its ions' quantum motion, which is left out here.", "A ferroelectric cell's permittivity is that of one frozen domain. So a dopant or strain that makes it more polar can lower it here, and yet raise it at room temperature, by bringing the Curie point nearer. No such permittivity has a check against measurements.", "A finer k-mesh moved a soft mode's force constant by up to 0.1 eV/Å² in rutile, anatase and SrTiO₃, which is about 3% of a permittivity of 100, and 30% of one of 1,000. Equivalent axes can differ by as much. Four cases were repeated whole on finer meshes, which moved their gaps by under 1%.", "In the first 63 repeats in Quantum ESPRESSO, with other potentials, PBEsol's 1/ε differed by a median 3%. Soft crystals differed more: KTaO₃'s permittivity was about 330 here and 2,500 there, and BaO's 109 and 75.", "The learned potential slightly favours polar forms. Of the first 135 cells that were searched again from another seed, two ended lower, by 1 and 4 meV per formula unit. "], "doubts": ["Some of these results are doubtful; see the notes after them."], "static_permittivity_normal_to_the_layers": {"r²SCAN+rVV10": 115, "PBEsol": 120, "LDA": 222}, "static_permittivity_along_a_b_c": {"r²SCAN+rVV10": [116, 88.5, 116], "PBEsol": [123, 92.3, 123], "LDA": [248, 248, 163]}, "mean_static_permittivity": {"r²SCAN+rVV10": 107, "PBEsol": 113, "LDA": 220}, "principal_static_permittivities": {"r²SCAN+rVV10": [59.1, 117, 144], "PBEsol": [62.8, 122, 153], "LDA": [122, 223, 314]}, "optical_permittivity_along_a_b_c": {"PBEsol on the r²SCAN+rVV10 structure": [6.14, 6.07, 6.14], "PBEsol": [6.14, 6.07, 6.14], "LDA": [6.33, 6.33, 6.29]}, "normal to the layers": {"static_permittivity's_numerical_range": {"r²SCAN+rVV10": [111, 120], "PBEsol": [115, 126], "LDA": [206, 242]}, "permittivity_between_fields_of_±1_MV_per_cm": {"r²SCAN+rVV10": 391, "PBEsol": 402, "LDA": 324}, "polarisation_gained_in_each_field_uC_per_cm2": {"r²SCAN+rVV10": [42.46, 26.65], "PBEsol": [43.45, 27.54], "LDA": [23.7, 33.45]}, "energy_stored_in_each_field_J_per_cm3": {"r²SCAN+rVV10": [6.04, 6.11], "PBEsol": [6.35, 6.28], "LDA": [6.15, 5.94]}}, "soft_mode_along_a_b_c_per_cm": {"r²SCAN+rVV10": [101, 110, 101], "PBEsol": [92, 100, 92], "LDA": [80, 80, 94]}, "its_share_of_the_ions'_permittivity": {"r²SCAN+rVV10": [0.15, 0.12, 0.15], "PBEsol": [0.19, 0.15, 0.19], "LDA": [0.49, 0.49, 0.39]}, "the_cell's_lowest_and_highest_optical_vibration_per_cm": {"PBEsol": [79, 802]}, "gap_eV": {"r²SCAN+rVV10": 2.5, "PBEsol": 2.11, "LDA": 1.95, "HSE06": 3.61, "dielectric-dependent hybrid": 3.56}, "dielectric-dependent_hybrid's_share_of_exact_exchange": 0.163, "space_group": {"r²SCAN+rVV10": "Cm, with a polar distortion", "PBEsol": "Cm, with a polar distortion", "LDA": "Cm, with a polar distortion"}, "a_b_c_A": {"r²SCAN+rVV10": [3.948, 3.954, 3.949], "PBEsol": [3.939, 3.945, 3.94], "LDA": [3.9, 3.9, 3.904]}, "angles_deg": {"r²SCAN+rVV10": [90.2, 90.0, 90.2], "PBEsol": [90.2, 90.0, 90.2], "LDA": [90.1, 90.1, 90.0]}, "volume_per_formula_unit_A3": {"r²SCAN+rVV10": 61.66, "PBEsol": 61.23, "LDA": 59.39}, "mean_polar_shift_of_Ti_along_a_b_c_A": {"r²SCAN+rVV10": [-0.073, 0.083, -0.074], "PBEsol": [-0.073, 0.085, -0.075], "LDA": [0.047, 0.047, -0.058]}, "polarisation_of_the_ions'_shifts_by_formal_charges_uC_per_cm2": {"r²SCAN+rVV10": 18.4, "PBEsol": 19.2, "LDA": 13.1}, "mean_angle_at_the_anions_that_join_octahedra_deg": {"r²SCAN+rVV10": 173.9, "PBEsol": 173.8, "LDA": 175.7}, "what_explains_them_in_r²SCAN+rVV10": {"by_element": {"Sr": {"mean_bond_A": 2.769, "shortest_bond_A": 2.678, "coordination": 11.8, "largest_shift_A": 0.11, "mean_PBEsol_born_charge_along_a_b_c_e": [2.59, 2.6, 2.59]}, "Ba": {"mean_bond_A": 2.808, "shortest_bond_A": 2.753, "coordination": 11.9, "largest_shift_A": 0.07, "mean_PBEsol_born_charge_along_a_b_c_e": [2.76, 2.77, 2.76]}, "Ti": {"mean_bond_A": 1.955, "shortest_bond_A": 1.878, "coordination": 5.6, "largest_shift_A": 0.15, "mean_PBEsol_born_charge_along_a_b_c_e": [6.71, 6.61, 6.71]}, "O": {"largest_shift_A": 0.05, "mean_PBEsol_born_charge_along_a_b_c_e": [-3.13, -3.1, -3.13]}}, "framework's_bonds": {"ideal": 48, "lost": 0, "new": 0}, "valence_edge": {"over_the_mean_potential_at_the_oxygen_cores_eV": 122.14, "elements'_shares": {"O": 0.99}}, "conduction_edge": {"over_the_mean_potential_at_the_oxygen_cores_eV": 124.64, "elements'_shares": {"Ti": 0.91, "O": 0.06}}}, "changes": {"from": "perovskite SrTiO₃, stress-free", "1000 over the mean static permittivity": {"r²SCAN+rVV10": 7.9, "PBEsol": 5.8, "LDA": 3.1, "methods_agree_on_the_sign": "yes"}, "the gap, in eV": {"r²SCAN+rVV10": 0.12, "PBEsol": -0.01, "LDA": -0.03, "HSE06": 0.12, "dielectric-dependent hybrid": 0.14, "methods_agree_on_the_sign": "no"}}, "r²SCAN+rVV10_structure": {"cell_A": [[3.954, -3.96, 0.006], [3.944, 3.937, 7.893], [-3.941, -3.96, 7.903]], "fractional_positions": {"Sr": "0.4907 0.9986 0.4973; 0.4910 0.2479 0.7477; 0.9907 0.9986 0.9973; 0.9910 0.2479 0.2477", "Ba": "0.9960 0.4992 0.4989; 0.9958 0.7494 0.7488; 0.4960 0.4992 0.9989; 0.4958 0.7494 0.2488", "Ti": "0.9865 0.1226 0.6212; 0.9870 0.3684 0.8728; 0.4865 0.1226 0.1212; 0.4870 0.3684 0.3728; 0.4873 0.6220 0.6217; 0.4867 0.8763 0.8701; 0.9873 0.6220 0.1217; 0.9867 0.8763 0.3701", "O": "0.0075 0.0049 0.4996; 0.2590 0.0043 0.7516; 0.0075 0.2480 0.7547; 0.7556 0.0048 0.7515; 0.5075 0.0049 0.9996; 0.2556 0.0048 0.2515; 0.7590 0.0043 0.2516; 0.5075 0.2480 0.2547; 0.2598 0.2480 0.5024; 0.7546 0.2476 0.5024; 0.5041 0.4988 0.5047; 0.2584 0.4988 0.7504; 0.7548 0.4960 0.7530; 0.5040 0.7558 0.7495; 0.2546 0.2476 0.0024; 0.0041 0.4988 0.0047; 0.2548 0.4960 0.2530; 0.0040 0.7558 0.2495; 0.2594 0.7528 0.5022; 0.7598 0.2480 0.0024; 0.7584 0.4988 0.2504; 0.7541 0.7558 0.4994; 0.2541 0.7558 0.9994; 0.7594 0.7528 0.0022"}}, "notes_on_the_results": {"doubts": ["In r²SCAN+rVV10, PBEsol and the LDA a field of 1 MV/cm seems to switch the cell to another polarisation or form, which may even lie slightly lower, so the permittivity between the fields includes that jump, and may not be reversible.", "In r²SCAN+rVV10, PBEsol and the LDA the cell is polar, so its permittivity may be a frozen ferroelectric's, and far from that at room temperature."]}, "run_times": ["a search with the learned potential PET-MAD, 3 runs (20 to 40 atoms): 81 to 201 s each on 16 vCPUs (AMD EPYC, Intel Xeon).", "PBEsol relaxation in VASP, 2 runs (40 atoms): 422 to 539 s each on 32 vCPUs (AMD EPYC).", "PBEsol forces on displaced atoms in VASP, 7 runs (40 atoms): 1,214 to 2,534 s each on 32 vCPUs (AMD EPYC, Intel Xeon).", "r²SCAN+rVV10 relaxation in VASP, 2 runs (40 atoms): 804 to 1,225 s each on 32 vCPUs (AMD EPYC, Intel Xeon).", "PBEsol permittivity and Born charges by perturbation theory in VASP, 2 runs (40 atoms): 2,231 to 2,534 s each on 32 vCPUs (AMD EPYC).", "r²SCAN+rVV10 forces on displaced atoms in VASP, 8 runs (40 atoms): 853 to 1,547 s each on 32 vCPUs (AMD EPYC).", "r²SCAN+rVV10 relaxation under constant forces in VASP, 9 runs (40 atoms): 1,346 to 2,206 s each on 32 vCPUs (AMD EPYC, Intel Xeon).", "r²SCAN+rVV10 levels on a fine mesh in VASP (40 atoms): 1,062 s on 32 vCPUs (AMD EPYC).", "PBEsol relaxation under constant forces in VASP, 3 runs (40 atoms): 253 to 1,206 s each on 32 vCPUs (AMD EPYC, Intel Xeon).", "PBEsol levels on a fine mesh in VASP, 2 runs (40 atoms): 716 to 858 s each on 32 vCPUs (AMD EPYC).", "LDA relaxation in VASP, 2 runs (40 atoms): 822 to 1,229 s each on 32 vCPUs (AMD EPYC).", "LDA forces on displaced atoms in VASP, 2 runs (40 atoms): 570 to 1,483 s each on 32 vCPUs (AMD EPYC).", "LDA permittivity and Born charges by perturbation theory in VASP (40 atoms): 1,754 s on 32 vCPUs (AMD EPYC).", "LDA relaxation under constant forces in VASP, 2 runs (40 atoms): 1,115 to 1,127 s each on 32 vCPUs (AMD EPYC).", "LDA levels on a fine mesh in VASP (40 atoms): 603 s on 32 vCPUs (AMD EPYC).", "HSE06 single point in VASP, 3 runs (20 to 40 atoms): 371 to 1,452 s each on 32 vCPUs (AMD EPYC).", "dielectric-dependent hybrid single point in VASP (40 atoms): 784 s on 32 vCPUs (AMD EPYC).", "PBEsol relaxation in VASP, 6 runs (20 atoms): 125 to 316 s each on 16 vCPUs (AMD EPYC, Intel Xeon).", "PBEsol forces on displaced atoms in VASP, 4 runs (20 atoms): 767 to 1,289 s each on 16 vCPUs (AMD EPYC).", "r²SCAN+rVV10 relaxation in VASP, 3 runs (20 atoms): 293 to 1,237 s each on 16 vCPUs (AMD EPYC).", "PBEsol permittivity and Born charges by perturbation theory in VASP, 2 runs (20 atoms): 1,120 to 1,308 s each on 16 vCPUs (AMD EPYC, Intel Xeon).", "r²SCAN+rVV10 forces on displaced atoms in VASP, 5 runs (20 atoms): 593 to 859 s each on 16 vCPUs (AMD EPYC).", "LDA relaxation in VASP, 2 runs (20 atoms): 174 to 856 s each on 16 vCPUs (AMD EPYC, Intel Xeon).", "LDA forces on displaced atoms in VASP, 3 runs (20 atoms): 135 to 547 s each on 16 vCPUs (AMD EPYC).", "PBEsol levels on a fine mesh in VASP, 2 runs (20 atoms): 176 to 291 s each on 16 vCPUs (AMD EPYC)."]}